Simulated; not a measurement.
{"formula": "CdCr2Se4", "space_group": "Fd-3m", "property": "the electronic and static permittivities, Born charges and optical vibrations at Γ", "method": {"name": "the dielectric response, starting from the crystal as relaxed in B3LYP", "program": "our DFT code", "run_in": "B3LYP", "as_run": ["Our DFT code calculated the response to a field and the vibrations at Γ by perturbation theory in B3LYP, for the relaxed crystal, in its magnetic order. The force constants come from a coarser k-mesh than usual, on which soft polar vibrations come out too soft."], "by_quantity": ["birefringence: B3LYP, of the electrons alone, at long wavelengths; in size", "refractive index: B3LYP, of the electrons alone, at long wavelengths"], "in_general": "Perturbation theory gives the electronic permittivity and, except in most magnets, the Born charges. Where it can't take the ground state's functional, another stands in. Harmonic vibrations give the ions' part. Against measurements, r²SCAN's electronic permittivity was typically 5% off (HSE06's 2%), at worst 31% high or 66% low, and the top frequency 3%. Across 120 crystals, r²SCAN's static permittivity was typically 4% off below 20, and 21% above. Our DFT code gives the electrons' response and force constants. A repeat uses VASP. Our own scripts take slopes where runs give only forces or Berry phases, impose symmetry and sum rules, find the modes, and apply Gonze and Lee's formulas."}, "notes": ["Our DFT code calculated the response to a field and the vibrations at Γ by perturbation theory in B3LYP, for the relaxed crystal, in its magnetic order. The force constants come from a coarser k-mesh than usual, on which soft polar vibrations come out too soft."], "structure": {"origin_choice": 2, "cell": {"a": 10.974}, "sites": [["Cd", "8a", 0.125, 0.125, 0.125], ["Cr", "16d", 0.5, 0.5, 0.5], ["Se", "32e", 0.2649, 0.2649, 0.2649]], "relaxed_in": "B3LYP", "starting_structure": "a measured one from the Crystallography Open Database"}, "values": {"electronic_permittivity": 8.96, "static_permittivity": 11.9, "refractive_index": 2.993, "birefringence": 0, "lowest_optical_vibration_at_Γ_in_cm⁻¹": 81, "highest_vibration_at_Γ_without_the_longitudinal_shift_in_cm⁻¹": 279, "highest_vibration_at_Γ_with_the_longitudinal_shift_in_cm⁻¹": 281}, "notes_on_the_results": {"notes": ["Electronic permittivity ε∞, with the ions held: 8.96. Well below the gap and above the vibrations, the mean gives a refractive index of 2.993.", "Born charges in e, as means over directions: Cd +2.47, Cr +2.20 (principal values +1.36, +1.36 and +3.86), Se −1.72.", "Static permittivity, with the ions free and the cell held: 11.9. Of the 2.97 that the ions add to the mean, 1.79 comes from the vibration at 244 cm⁻¹ (kinetic energy 77% Cr and 23% Se), 0.74 from that at 81 cm⁻¹ (53% Cd, 35% Se and 12% Cr) and 0.29 from that at 175 cm⁻¹ (61% Se, 26% Cd and 14% Cr). The polar vibrations' mean frequency, weighted by what each adds and taken over inverse squares, is 139 cm⁻¹.", "Optical vibrations at Γ, without the longitudinal shift, in cm⁻¹: 81* (×3), 82 (×3), 92 (×3), 133 (×3), 145 (×2), 147 (×2), 160 (×3), 175* (×3), 201 (×3), 207, 212 (×2), 223, 225 (×3), 244* (×3), 274* (×3), 279. Those marked * are infrared-active. The lowest one's kinetic energy is 53% Cd, 35% Se and 12% Cr, and the highest one's 93% Cr. With the field that a long polar wave brings, the highest frequency in any direction is 281 cm⁻¹, and that vibration's kinetic energy is 69% Cr and 30% Se."]}, "run_times": {"this_calculation": ["Our DFT code, B3LYP DFPT Γ-point phonons with their ground state (14 atoms, 16 k-points, spin-polarised): 7.9 min on 32 vCPUs (Intel Xeon).", "Our DFT code, B3LYP single point (14 atoms, 3×3×3 k-mesh, spin-polarised): 1.7 min on 16 vCPUs (Intel Xeon).", "Our DFT code, B3LYP DFPT permittivity and Born charges with their ground state, 2 runs (14 atoms, spin-polarised): 2.6 min (3×3×3 k-mesh) and 15 min (5×5×5 k-mesh) on 32 vCPUs.", "Together these used 14 vCPU-hours."]}}